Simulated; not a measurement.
{"property": "core-level binding energies and their shifts (XPS)", "surface": "bare W(110)", "species": "What this step leaves on the surface.", "step": "Dissociative adsorption, on bare W(110): Ti(NMe₂)₄ dissociates at its bond to NMe₂", "equation": "Ti(NMe₂)₄ → Ti(NMe₂)₃* + NMe₂*", "notation": "A star marks what is bound to the surface. NMe₂ is dimethylamido.", "molecules": ["Ti(NMe₂)₄, tetrakis(dimethylamido)titanium (TDMAT)"], "structure_from": "r²SCAN+rVV10 in our DFT code relaxed it, after a search with a learned potential. In that functional the step's energy is -4.30 eV, where a negative one is downhill. That doesn't show that the step occurs, and the product may have lower forms.", "series": ["Core levels after a step on several surfaces: Ti(NMe₂)₄ dissociates at its bond to NMe₂, changing the surface", "Core levels after a step on bare W(110): M(NMe₂)₄ dissociates at its bond to NMe₂, changing the central atom M", "Core levels after a step on bare W(110): TiL₄ dissociates at its bond to L, changing the ligand L", "Core levels after a step on bare W(110): Ti(NMe₂)₄ loses one NMe₂ after another, the first as it arrives from the gas, changing the number of ligands already lost"], "slab": "The slab was cut from the bulk crystal, with 4 atomic layers. The lowest 2 are held at the bulk's places. Here its cell has 64 W, Ti, 8 C, 4 N and 24 H in all, on 1.13 nm², which makes 0.88 of the added species per nm².", "definition": "A binding energy is the energy that takes one electron out of that atom's core shell, with the other electrons relaxed and the nuclei held, as in the main line of an X-ray photoelectron spectrum (XPS). It counts from the Fermi level. For a shift from a gas, the clean face's work function is added. A shift is this line less the other, so that a positive one is a higher binding energy. Its initial-state part is the change in the depth of the shell's Kohn–Sham level without a hole, and its final-state part is the rest, which is negative where the hole is better screened. Satellites, multiplets and vibrations are left out.", "method": "Plane-wave PAW DFT in VASP 6.6.1, in r²SCAN, RPBE and PBEsol, all on that one structure, with a cutoff of 450 eV, real-space projectors, Gaussian smearing of 0.15 eV, a Γ-centred 3×3 mesh, and the Coulomb kernel cut off across the vacuum. The PAW files are W_sv_GW, Ti_sv, C, N_GW and H. Each energy is the difference of two self-consistent total energies, with and without the hole (ΔSCF). The hole is spherical and has no spin, and the rest of the core is frozen. The runs have no spin. The electron goes to the Fermi level. Our own classical correction, for a charge and its mirror image with the calculated dipole, takes out the repulsion of the hole's periodic images. Charges are Bader's, from critic2, and count the hole's own. They're only a rough guide to a shift, since a hole makes its atom's basin swell, and the border between two atoms of one element moves easily. So a species' gain of Bader electrons overstates what the hole draws from the slab, most of all where its atom is bonded to the surface. A bond here is a distance within about 0.4 Å of the sum of two covalent radii.", "scale": "The calculation gives only differences, so each functional is made to match one measured line of each element, which no shift depends on: Ti 2p3/2 at 453.8 eV from the Fermi level in titanium (as given by the X-Ray Data Booklet); N 1s at 405.52 eV in NH3 gas (as given by Jana and Herbert, 2023); C 1s at 290.84 eV in CH4 gas (as given by Wang and Chong, 2025); W 4f7/2 at 31.4 eV from the Fermi level in tungsten (as given by the X-Ray Data Booklet).", "known_errors": "Our lab check was on faces of metals, clean and with atoms or small molecules. r²SCAN missed 19 measured shifts of the substrate's own top atoms by 0.07 eV on average, or 20% of their mean size (RPBE by 0.06 eV and PBEsol by 0.06 eV), and by 0.1 at most, and had the right sign in 15 of the 15 of 0.2 eV or more. It missed 34 binding energies by 0.20 eV on average, or 0.05% (RPBE by 0.26 eV and PBEsol by 0.27 eV), and by 0.7 at most. In a change of those from one species or surface to another it missed by 0.29 eV, or 23% of the changes' mean size. That met our own marks. It had no case like this one, with such a species on this sort of substrate, so these values' errors may be larger. A transition metal's own line in a compound is less sure: r²SCAN missed 6 measured shifts of Ti, Cr, Fe and Co between gases by 0.45 eV on average, or 18% (HSE06 by 0.30 eV). The scale of Ti is set in a metallic crystal, and carries over to other materials less well. On such scales r²SCAN's binding energies of gases were off from measurements by -0.1 to +0.1 eV for Sn, -1.2 to -0.3 eV for Ti, -1.1 to -0.3 eV for Cr, +0.3 to +0.4 eV for Fe and +0.2 to +0.9 eV for Co (at most 0.3%), and no other element was tested. A distance between such a line and another element's has that error too, and shifts between like compounds should be surer. On the molecules by which we chose the PAW files, r²SCAN's shifts differed on average from those of all-electron PySCF, whose whole core relaxes, by 0.09 eV for Ti (3%; 3 molecules; 0.10 eV in the final-state part alone), 0.04 eV for N (1%; 8 molecules; 0.02 eV in the final-state part alone), 0.05 eV for C (1%; 10 molecules; 0.03 eV in the final-state part alone) and 0.07 eV for W (1%; 4 molecules; 0.03 eV in the final-state part alone). In tests on Al, Cu or Ru, a line moved by 0.02 eV on average and 0.07 at most with the holes twice as far apart, at the same coverage (6 holes, in PBEsol); by 0.01 eV on average and 0.02 at most with a finer k-mesh (6 holes, in PBEsol); by 0.04 eV on average and 0.14 at most with a cutoff of 600 eV and exact projectors (6 holes, in r²SCAN). At the top of a tall species the holes' distance moved one by 0.11 eV. No thicker slab of a metal was tested. No shift of a surface species from a free molecule was checked against measurements, and such a one also has the error of the face's vacuum level. The lines are for this coverage, and include the field of the species in the other cells. In three PBEsol tests outside metals, a quarter of the coverage moved a line by 0.14 to 0.37 eV, or 14 to 27% of the species' change to the vacuum level. A line also depends on its structure: bonds 0.02 Å shorter moved one molecule's Hf 4f by 0.22 eV.", "substrate": {"about": "Its own lines are of a hole in a supercell of 64 atoms of the bulk crystal, at the slab's calculated lattice. The scales' crystals have lattices of their own, so even a pure metal's line can differ a little from the one that sets its scale.", "binding_energy_eV": {"W 4f7/2": {"r²SCAN": 31.39, "RPBE": 31.39, "PBEsol": 31.39}}, "clean_face's_work_function_eV": {"r²SCAN": 4.92, "RPBE": 4.68, "PBEsol": 4.92}, "work_function_with_the_species_in_r²SCAN_eV": 3.22}, "lines": [{"line": "Ti 2p3/2", "atom": "Ti1", "which_is": "Ti in C6H18N3Ti, bonded to 3 N, and to 2 W of the surface", "atoms_like_it_with_itself": 1, "bond_lengths_ang": {"N": [1.92, 2.13, 2.13], "surface W": [2.55, 3.26]}, "height_over_the_clean_face's_outermost_heavy_atom_ang": 2.3, "doubt": "So cases with and without spin compare poorly.", "binding_energy_eV": {"RPBE": 454.27, "PBEsol": 454.25}, "shifts": [{"from": "free Ti(NMe2)4's Ti bonded to 4 N", "eV": {"RPBE": -1.44, "PBEsol": -1.14}, "initial-state_part_in_r²SCAN_eV": 1.56, "final-state_part_in_r²SCAN_eV": -2.89}], "in_r²SCAN": {"bader_charge_without_and_with_the_hole_e": [1.62, 1.23], "species'_gain_of_bader_electrons_with_the_hole": 1.19, "correction_for_the_hole's_images_already_included_eV": 0.0}}, {"line": "N 1s", "atom": "N2", "which_is": "N in C2H6N, bonded to 2 C, and to 2 W of the surface", "atoms_like_it_with_itself": 1, "bond_lengths_ang": {"C": [1.47, 1.47], "surface W": [2.2, 2.22]}, "height_over_the_clean_face's_outermost_heavy_atom_ang": 1.8, "binding_energy_eV": {"r²SCAN": 398.61, "RPBE": 398.68, "PBEsol": 398.83}, "shifts": [{"from": "free Ti(NMe2)4's N bonded to 2 C and Ti", "eV": {"r²SCAN": 0.69, "RPBE": 0.6, "PBEsol": 0.75}, "initial-state_part_in_r²SCAN_eV": 2.83, "final-state_part_in_r²SCAN_eV": -2.14}], "in_r²SCAN": {"bader_charge_without_and_with_the_hole_e": [-1.24, -1.21], "species'_gain_of_bader_electrons_with_the_hole": 0.6, "correction_for_the_hole's_images_already_included_eV": -0.01}}, {"line": "C 1s", "atom": "C3", "which_is": "C in C2H6N, bonded to 3 H and N", "atoms_like_it_with_itself": 2, "bond_lengths_ang": {"H": [1.1, 1.1, 1.1], "N": [1.47]}, "height_over_the_clean_face's_outermost_heavy_atom_ang": 2.7, "binding_energy_eV": {"r²SCAN": 285.33, "RPBE": 285.3, "PBEsol": 285.28}, "shifts": [{"from": "free Ti(NMe2)4's C bonded to 3 H and N (the mean of 8 such atoms, at 290.83 eV in r²SCAN, which lie from 290.77 to 290.88)", "eV": {"r²SCAN": -0.58, "RPBE": -0.76, "PBEsol": -0.6}, "initial-state_part_in_r²SCAN_eV": 1.85, "final-state_part_in_r²SCAN_eV": -2.43}], "in_r²SCAN": {"bader_charge_without_and_with_the_hole_e": [0.3, -0.77], "species'_gain_of_bader_electrons_with_the_hole": 0.57, "correction_for_the_hole's_images_already_included_eV": -0.01}}, {"line": "N 1s", "atom": "N4", "which_is": "N in C6H18N3Ti, bonded to 2 C and Ti, and to W of the surface", "atoms_like_it_with_itself": 2, "bond_lengths_ang": {"C": [1.47, 1.48], "Ti": [2.13], "surface W": [2.2]}, "height_over_the_clean_face's_outermost_heavy_atom_ang": 2.4, "binding_energy_eV": {"r²SCAN": 398.42, "RPBE": 398.47, "PBEsol": 398.61}, "shifts": [{"from": "free Ti(NMe2)4's N bonded to 2 C and Ti", "eV": {"r²SCAN": 0.5, "RPBE": 0.38, "PBEsol": 0.53}, "initial-state_part_in_r²SCAN_eV": 2.54, "final-state_part_in_r²SCAN_eV": -2.04}], "in_r²SCAN": {"bader_charge_without_and_with_the_hole_e": [-1.28, -1.21], "species'_gain_of_bader_electrons_with_the_hole": 0.66, "correction_for_the_hole's_images_already_included_eV": -0.01}}, {"line": "N 1s", "atom": "N5", "which_is": "N in C6H18N3Ti, bonded to 2 C and Ti", "atoms_like_it_with_itself": 1, "bond_lengths_ang": {"C": [1.44, 1.45], "Ti": [1.92]}, "height_over_the_clean_face's_outermost_heavy_atom_ang": 3.7, "binding_energy_eV": {"r²SCAN": 397.74, "RPBE": 397.77, "PBEsol": 397.92}, "shifts": [{"from": "free Ti(NMe2)4's N bonded to 2 C and Ti", "eV": {"r²SCAN": -0.18, "RPBE": -0.32, "PBEsol": -0.16}, "initial-state_part_in_r²SCAN_eV": 1.69, "final-state_part_in_r²SCAN_eV": -1.87}], "in_r²SCAN": {"bader_charge_without_and_with_the_hole_e": [-1.24, -1.18], "species'_gain_of_bader_electrons_with_the_hole": 0.75, "correction_for_the_hole's_images_already_included_eV": -0.06}}, {"line": "C 1s", "atom": "C6", "which_is": "C in C6H18N3Ti, bonded to 3 H and N", "atoms_like_it_with_itself": 6, "bond_lengths_ang": {"H": [1.09, 1.1, 1.1], "N": [1.48]}, "height_over_the_clean_face's_outermost_heavy_atom_ang": 3.1, "binding_energy_eV": {"r²SCAN": 285.27, "RPBE": 285.26, "PBEsol": 285.21}, "shifts": [{"from": "free Ti(NMe2)4's C bonded to 3 H and N (the mean of 8 such atoms, at 290.83 eV in r²SCAN, which lie from 290.77 to 290.88)", "eV": {"r²SCAN": -0.64, "RPBE": -0.81, "PBEsol": -0.67}, "initial-state_part_in_r²SCAN_eV": 1.55, "final-state_part_in_r²SCAN_eV": -2.19}], "in_r²SCAN": {"bader_charge_without_and_with_the_hole_e": [0.27, -0.8], "species'_gain_of_bader_electrons_with_the_hole": 0.57, "range_of_the_like_atoms'_initial-state_shifts_from_this_one_eV": [-0.1, 0.43], "correction_for_the_hole's_images_already_included_eV": -0.02}}, {"line": "W 4f7/2", "atom": "W7", "which_is": "surface W bonded to 10 W, and to N of the species", "atoms_like_it_with_itself": 4, "bond_lengths_ang": {"W": "2.72 to 3.17", "species N": [2.22]}, "height_over_the_clean_face's_outermost_heavy_atom_ang": 0.1, "binding_energy_eV": {"r²SCAN": 31.26, "RPBE": 31.26, "PBEsol": 31.27}, "shifts": [{"from": "the substrate's own line", "eV": {"r²SCAN": -0.13, "RPBE": -0.13, "PBEsol": -0.12}, "initial-state_part_in_r²SCAN_eV": 0.02, "final-state_part_in_r²SCAN_eV": -0.15}], "in_r²SCAN": {"bader_charge_without_and_with_the_hole_e": [0.26, -0.32], "range_of_the_like_atoms'_initial-state_shifts_from_this_one_eV": [-0.06, 0.13], "correction_for_the_hole's_images_already_included_eV": 0.0}}, {"line": "W 4f7/2", "atom": "W8", "which_is": "surface W bonded to 10 W, and to Ti of the species", "atoms_like_it_with_itself": 1, "bond_lengths_ang": {"W": "2.66 to 3.27", "species Ti": [2.55]}, "height_over_the_clean_face's_outermost_heavy_atom_ang": -0.1, "binding_energy_eV": {"r²SCAN": 30.7, "RPBE": 30.76, "PBEsol": 30.78}, "shifts": [{"from": "the substrate's own line", "eV": {"r²SCAN": -0.69, "RPBE": -0.63, "PBEsol": -0.61}, "initial-state_part_in_r²SCAN_eV": -0.62, "final-state_part_in_r²SCAN_eV": -0.07}], "in_r²SCAN": {"bader_charge_without_and_with_the_hole_e": [-0.31, -0.92], "correction_for_the_hole's_images_already_included_eV": 0.0}}, {"line": "W 4f7/2", "atom": "W9", "which_is": "surface W bonded to 10 W, and to Ti of the species", "atoms_like_it_with_itself": 1, "bond_lengths_ang": {"W": "2.63 to 3.27", "species Ti": [3.26]}, "height_over_the_clean_face's_outermost_heavy_atom_ang": -0.1, "binding_energy_eV": {"r²SCAN": 30.99, "RPBE": 31.02, "PBEsol": 31.04}, "shifts": [{"from": "the substrate's own line", "eV": {"r²SCAN": -0.4, "RPBE": -0.37, "PBEsol": -0.35}, "initial-state_part_in_r²SCAN_eV": -0.26, "final-state_part_in_r²SCAN_eV": -0.14}], "in_r²SCAN": {"bader_charge_without_and_with_the_hole_e": [-0.13, -0.71], "correction_for_the_hole's_images_already_included_eV": 0.0}}], "agreement_of_the_functionals": {"shifts_whose_sign_they_agree_on": 9, "shifts_whose_sign_they_disagree_on": 0, "their_mean_span": "0.14 eV, or 24% of the shifts' mean size"}, "clean_face's_top_atoms'_binding_energies_in_r²SCAN_eV": ["W bonded to 10 W, 0.0 Å deep: 31.16", "W bonded to 14 W, 2.2 Å deep: 31.40"], "structure": {"about": "In Å, with z along the outward normal. The atoms with lines are numbered, and the rest of the species and the slab's nearest atoms follow.", "cell_ang": [[10.951, 0.0, 0.0], [-3.65, 10.325, 0.0], [0.0, 0.0, 23.0]], "atoms": ["Ti1 0.00 0.00 0.00", "N2 2.76 5.92 -0.47", "C3 2.71 4.74 0.40", "N4 -2.00 0.73 0.12", "N5 0.93 0.89 1.42", "C6 -2.06 2.05 0.77", "W7 4.14 5.94 -2.21", "W8 0.55 0.84 -2.34", "W9 -1.34 -1.82 -2.34", "C 2.16 1.60 1.61", "C 0.31 0.53 2.68", "H 2.01 2.55 2.14", "H 2.87 1.01 2.22", "H 2.63 1.80 0.65", "H 0.99 -0.05 3.32", "H -0.59 -0.08 2.53", "H 0.00 1.42 3.26", "C 2.75 7.06 0.45", "H 3.58 4.71 1.08", "H 1.78 4.73 0.99", "H 2.75 3.80 -0.17", "H 1.86 7.04 1.10", "H 2.70 8.02 -0.09", "H 3.64 7.05 1.09", "C 2.42 -1.69 0.83", "N 1.15 -1.79 0.08", "C 0.34 -2.80 0.78", "H 3.05 -0.90 0.42", "H 2.97 -2.64 0.75", "H 2.23 -1.48 1.89", "H -0.67 -2.86 0.34", "H 0.78 -3.80 0.68", "H 0.26 -2.56 1.85", "C -2.89 -0.17 0.86", "H -1.29 2.72 0.38", "H -3.04 2.52 0.61", "H -1.91 1.95 1.86", "H -2.76 -1.19 0.52", "H -2.69 -0.12 1.94", "H -3.95 0.10 0.70", "W 1.38 -1.80 -2.08", "W -2.18 0.78 -2.08", "W 1.43 5.98 -2.22", "W 2.34 3.34 -2.37", "W 3.24 8.57 -2.34", "W -2.22 -3.08 -4.48", "W -0.40 -0.50 -4.46", "W 1.44 2.10 -4.50", "W 3.25 4.68 -4.45", "W -0.42 -4.39 -2.31", "W 3.27 0.78 -2.31", "W -0.41 3.40 -2.31", "W 5.08 3.35 -2.30", "W -3.14 3.37 -2.30", "W 2.34 -0.49 -4.47", "W 4.15 -1.78 -2.32", "W -3.14 -0.49 -4.47", "W 0.52 -3.08 -4.47", "W -1.31 2.08 -4.46", "W 2.34 7.24 -4.45", "W 5.98 4.67 -4.46", "W 2.33 11.12 -2.31", "W -1.30 5.94 -2.31"]}, "run_times": ["the ground state of a slab in VASP, in PBEsol and then RPBE and then r²SCAN (101 atoms): 5,925 s on 16 vCPUs (AMD EPYC).", "a core hole of a slab in VASP, in PBEsol and then RPBE and then r²SCAN, 9 runs (101 atoms): 4,968 to 18,793 s each on 16 vCPUs (AMD EPYC, Intel Xeon)."]}